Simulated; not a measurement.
{"formula": "Ti6VSb", "space_group": "Amm2", "property": "orbital make-up of the electronic states", "method": {"name": "r²SCAN, with Löwdin's projections of the states", "program": "our DFT code", "known_error": "In our tests on 61 crystals, our DFT code and VASP agreed within 0.05 eV on a centre and 1 point on a share nine times in ten, but another choice of orbitals often changes a share by 10 to 60% of itself, and typically moves a centre by 0.1 eV, or by 0.3 for an early metal's d and 0.7 for a metal's p."}, "notes": ["Our DFT code projects the states on free atoms' orbitals, made orthogonal by Löwdin's method, and our own script averages over energy, so counts and shares are approximate.", "A shell's centre is the mean energy of the middle 80% of its filled states, over all its element's atoms, and its marks are the means around their 10% and 90% points. Its count includes its share of the bonds, so a formally empty shell has one too.", "Energies are from the Fermi level, and states are counted down to −17 eV. A shell may have gaps between its marks, so its centre is a mean and needn't be a level. Weight in a distant band can pull a mark far out, and the centre too.", "Densities of states are of both spins, and are converged to about 5%, except beside narrow peaks and in dips. Those at the Fermi level are averaged over about 0.1 eV, so beside a steep edge they take in its tail.", "The rest of the states lies in shells that aren't named, such as most elements' outer s, or in no orbital, as between the atoms. Most metals' empty p shells aren't projected on, so their neighbours' counts and shares take in part of that weight.", "These states are calculated without spin–orbit coupling, which would split Sb 5p.", "The remaining notes are on the crystal's structure and ground state.", "r²SCAN can give a metal moments that are too large, or that the real one lacks, and can choose the wrong order."], "values": {"filled_shells": {"Ti 3d": {"electrons_per_atom": 3.0, "centre_eV": -1.3, "lower_mark_eV": -3.1, "upper_mark_eV": -0.3}, "V 3d": {"electrons_per_atom": 3.8, "centre_eV": -1.35, "lower_mark_eV": -2.3, "upper_mark_eV": -0.5}, "Sb 5s": {"electrons_per_atom": 1.5, "centre_eV": -10.72, "lower_mark_eV": -11.0, "upper_mark_eV": -8.0}, "Sb 5p": {"electrons_per_atom": 3.8, "centre_eV": -4.18, "lower_mark_eV": -5.4, "upper_mark_eV": -1.9}}, "states_at_the_fermi_level_per_eV_per_atom": 0.83, "mean_states_per_eV_per_atom_in_ranges_from_the_fermi_level": {"−1.5 to 0 eV": 1.3, "−0.3 to 0 eV": 0.88, "0 to 0.3 eV": 0.92, "0 to 1.5 eV": 1.13}, "shares_at_the_fermi_level_percent": {"Ti 3d": 74, "V 3d": 12, "Sb 5p": 1, "the rest": 13}, "states_at_the_fermi_level_per_eV_per_atom_of_its_element": {"Ti 3d": 0.82, "V 3d": 0.77, "Sb 5s": 0.014, "Sb 5p": 0.086}}, "structure": {"cell": {"a": 4.666, "b": 6.264, "c": 9.597}, "sites": [["Ti", "2a", 0, 0, 0], ["Ti", "2b", 0.5, 0, 0.2636], ["Ti", "4d", 0, 0.2503, 0.2399], ["Ti", "4e", 0.5, 0.2251, 0.5259], ["V", "2a", 0, 0, 0.4722], ["Sb", "2b", 0.5, 0, 0.7906]], "relaxed_in": "r²SCAN", "starting_structure": "a calculated one from the Alexandria database"}, "ground_state": {"method": "r²SCAN", "program": "our DFT code", "energy_above_hull_meV_per_atom": 53, "magnetic_order": "antiferromagnetic"}, "notes_on_the_results": {"notes": ["Within 1.5 eV of the Fermi level the density of states, per eV and atom and averaged over about 0.1 eV, is highest (1.75) at −0.75 eV. It stays above half of that from −1.93 to −0.18 eV, which reaches beyond those 1.5 eV. Within 1.5 eV of the Fermi level it is lowest (0.82) at +0.05 eV.", "The remaining notes are on the crystal's structure and ground state.", "Against the structure on which the magnetic orders were first compared, the lowest one's relaxation shifts atoms by up to 0.08 Å."]}, "run_times": {"this_property": ["Our DFT code, r²SCAN single point with density of states (16 atoms, 192 k-points, 1,078-point k-mesh for the density of states, spin-polarised): 2.6 min on 16 vCPUs (AMD EPYC)."]}}